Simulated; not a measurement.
{"formula": "K2CrO3", "space_group": "C2/c", "property": "effective masses", "method": {"name": "r²SCAN+U without spin–orbit coupling or phonons, as the bare bands' conductivity masses, averaged over each edge's carriers at 300 K", "program": "The DFT code and BoltzTraP2 26.3.1"}, "notes": ["A carrier's mass is the harmonic mean over directions.", "The distance to the next band is the least at one k-point, among the states within 0.1 eV of the edge.", "A density-of-states mass is that of one band with both spins which would hold as many carriers.", "The moments are held in their order, which a real crystal may have lost at 300 K. Another order, even of nearly the same energy, can halve or double a heavy mass.", "Values are capped at 50 mₑ. A heavier mass is only rough, and the interpolation's noise can make it far too light.", "These masses can depend strongly on the U, and with the same U two codes differed by a quarter in one of our tests. Real carriers in such a crystal may hop as small polarons, which are left out.", "Coordinates of k are in the reciprocal axes of the conventional cell.", "The remaining notes are on the crystal's structure and ground state.", "In our tests on oxides, the gap in r²SCAN with a U missed measured ones by 0.5 eV on average, and was about as often too wide as too narrow.", "r²SCAN+U can choose the wrong magnetic order, or give one to a crystal that really has none."], "caution": "Some of these results are doubtful; see the notes after them.", "structure": {"cell": {"a": 9.869, "b": 6.963, "c": 5.39, "beta": 96.69}, "sites": [["K", "8f", 0.1611, 0.1422, 0.2181], ["Cr", "4e", 0, 0.5766, 0.25], ["O", "4e", 0, 0.8265, 0.25], ["O", "8f", 0.1212, 0.4607, 0.4775]], "relaxed_in": "r²SCAN+U (U = 1 eV on Cr)", "starting_structure": "a calculated one from the Alexandria database"}, "values": {"electron_mass_mₑ": 8.3, "electron_masses_by_direction_mₑ": {"at 2° from c": 3.8, "along b": 11, "at 2° from the normal to the bc plane": "over 50"}, "electron_density_of_states_mass_mₑ": 6.6, "effective_density_of_conduction_states_at_300_K_per_cm3": 4.3e+20, "conduction_bottom_at": "near k = (0.33, 0, 0)", "distance_to_the_next_conduction_band_of_its_spin_eV": 0.04, "distance_to_the_conduction_bottom_of_the_other_spin_eV": 0.79, "hole_mass_mₑ": 21, "hole_masses_by_direction_mₑ": {"at 4° from c": 8.3, "at 4° from the normal to the bc plane": "over 50", "along b": "over 50"}, "hole_density_of_states_mass_mₑ": 13, "effective_density_of_valence_states_at_300_K_per_cm3": 1.2e+21, "valence_top_at": "zone-boundary point k = (1, 0, 0)", "distance_to_the_next_valence_band_of_its_spin_eV": 0.16, "distance_to_the_valence_top_of_the_other_spin_eV": 1.73}, "ground_state": {"method": "r²SCAN+U", "program": "dft", "energy_above_hull_meV_per_atom": 14, "magnetic_order": "ferromagnetic", "kind_of_order_is_decided_in_this_method": false}, "notes_on_the_results": {"notes": ["Electrons, whose edge lies at a point near k = (0.33, 0, 0): 3.83 mₑ at 2° from c, 11.4 along b and 86 at 2° from the normal to the bc plane, with a harmonic mean of 8.31. Their density-of-states mass, that of one band with both spins which would hold as many carriers as all their valleys do, is 6.65 mₑ. At the edge's own wavevector, the next band of its spin lies 0.14 eV higher. Among the states within 0.1 eV of the edge, that vertical distance falls to about 0.04 eV. The other spin's edge lies about 0.79 eV higher.", "Holes, whose edge lies at the zone-boundary point k = (1, 0, 0): 8.30 mₑ at 4° from c, 75 at 4° from the normal to the bc plane and 120 along b, with a harmonic mean of 21.1. Their density-of-states mass, that of one band with both spins which would hold as many carriers as all their valleys do, is 13.3 mₑ. At the edge's own wavevector, the next band of its spin lies 0.48 eV lower. Among the states within 0.1 eV of the edge, that vertical distance falls to about 0.16 eV. The other spin's edge lies about 1.73 eV lower.", "HSE06 puts the valence top near k = (0, 0.67, 0), so the holes' masses may differ from these.", "The gap of these bands, 1.84 eV, is well under HSE06's, 3.50, but HSE06 can overstate the gaps of such compounds, so either may be the nearer.", "The remaining notes are on the crystal's structure and ground state.", "The magnetic order is undecided, since the lowest states are too close to rank with confidence."], "on_the_method": {"known_error": "We have no test on magnets or on bands as narrow as its electrons' and holes', whose masses depend strongly on the functional and the U, and whose real carriers often hop as small polarons."}}, "run_times": {"this_property": ["r²SCAN+U single point with band energies, 6 runs (12 atoms, 216 k-points, spin-polarised): from 13 s (bands at 2 k-points) to 50 s (bands at 304 k-points) on 16 vCPUs (Intel Xeon), summing to 3.0 min.", "BoltzTraP2, band interpolation and Boltzmann transport (12 atoms, 5 bands, 473 irreducible k-points): 10 s on 4 vCPUs (Intel Xeon).", "Together these used 49 vCPU-minutes."]}}